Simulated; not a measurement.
{"step": "CH2C* → CH2* + C*", "face": "TaSi₂(10-12)", "about": "Part of a network of reactions for the thermal atomic layer deposition of TaSi2 on itself. The slab was cut from the crystal at rev-vdW-DF2's lattice (a = 4.800, c = 6.586 Å), and is 7.6 Å thick, with its lowest 52% of atoms held and Si outermost. In rev-vdW-DF2 it had the lowest surface energy of 24 endings of 6 low-index faces that aren't polar, each in its smallest cell, at chemical potentials midway between those of the film's equilibria with its two neighbouring solids. In rev-vdW-DF2's tests of this slab with Cl, CO and an adatom, a finer k-mesh than the energies' moved an energy of adsorption by up to 0.009 eV (0.6%), a wider cell (where the site was the same) by 0.01 eV (0.7%), and more held layers by 0.06 eV (3.8%), where the percentages are of those energies' mean size.", "method": "Plane-wave PAW DFT in our DFT code. rev-vdW-DF2 made the structures and vibrations, from starts that learned potentials proposed, and r²SCAN+rVV10, optB88-vdW and RPBE are single points on those structures. optB88-vdW is close kin to rev-vdW-DF2, so their agreement shows little, and RPBE has no dispersion, so it binds large fragments too weakly. A star marks what is adsorbed. Each fragment is alone in its cell on a clean face, where a film that grows is crowded and rough. Energies are electronic, with no zero-point energy unless they say so. The slab is Ta27Si60, with its lowest 45 atoms held, in a cell of 1.53 nm² by 22.5 Å, with a dipole correction. Its k-mesh is 2×2 shifted for structures and 3×3 shifted for energies, which are extrapolated from a Gaussian smearing of 0.2 eV. Each energy had a search for lower electronic states. rev-vdW-DF2's also tested for a magnet, and the other methods have spin only where it found one. Wavenumbers are with the slab held still, so by the reduced mass the stretch of a bond to one of its atoms is too low, by up to about half where that atom is much the lighter. Reactants and products are each at their lowest found, and apart, from runs that aren't among those timed here. Atoms count as bonded within 1.22 times the sum of their covalent radii plus 0.1 Å, and hollows of different stacking aren't told apart.", "search": "The learned potential PET-MAD began 18 scans and 40 guesses with the bonds half made, and refined the lowest, which it also tried at 24 other places. Another learned potential climbed from 32 copies of the lowest tops. DFT tried 2 of the lowest paths, and a lower one may exist. Moves between sites and conformers are taken to be faster than the step. One calculator jumped between all these structures, which is the likely cause of any warning on its trajectory's energy.", "known_errors": ["Against 15 barriers of small molecules on Ru, Rh, Ir and NiAl, derived from measurements (three are those of functionals that match molecular beams, one of them RPBE), the mean absolute error was 0.41 eV (46% of the mean size) in rev-vdW-DF2, 0.50 (55%) in r²SCAN+rVV10, 0.35 (39%) in optB88-vdW and 0.16 (18%) in RPBE. On average rev-vdW-DF2 put the 7 from the gas 0.56 eV (77%) too low, the 5 splittings on the surface 0.29 eV (31%) too low and the 3 recombinations 0.28 eV (22%) too high. In rev-vdW-DF2, 29 differences between them of over 0.2 eV (0.87 on average) were 58% off, and 86% had the right sign. So rev-vdW-DF2 missed our pass mark (0.2 eV and 25%, with differences under 50% off and 85% right in sign). RPBE met it. Trends between faces are barely tested. No measured case had a halogen, a precursor or a large ligand, or was on Mo or a silicide.", "A random 162 steps were searched again on PET-MAD alone, about three times as hard and from another seed. In rev-vdW-DF2 its top was over 0.1 eV lower (about 14% of a typical barrier) in 24, and that much higher in 11. Only 10 of the lower ones were converged saddles that lead to the products, and those were at most 0.5 eV lower.", "As a test of the program alone, VASP made r²SCAN+rVV10 single points on the same structures for 1099 steps of smaller fragments without spin. Its barriers differed from our DFT code's by a mean 0.004 eV (0.6% of their mean size), and by at most 0.03."], "outcome": "The top is a saddle that was converged on DFT's forces, with a negative curvature along its mode. DFT relaxations from its two sides gave the structures before and after it. Those could stop at 0.05 eV/Å, so either may be a shelf and no true minimum.", "top_above_the_reactants_eV": {"rev-vdW-DF2": 1.12, "r²SCAN+rVV10": 1.16, "optB88-vdW": 1.07, "RPBE": 1.16, "range": "0.09 eV, 8% of their mean size (0.09 eV without RPBE)"}, "reaction_energy_eV": {"rev-vdW-DF2": 0.61, "r²SCAN+rVV10": 0.61, "optB88-vdW": 0.51, "RPBE": 0.72, "range": "0.21 eV, 34% of their mean size (0.10 eV without RPBE)", "signs": "agree"}, "rates": {"about": "By transition-state theory, at kT/h over the highest in free energy of the top and the two sides, with no tunnelling, diffusion or count of equivalent paths. Where two fragments meet, a constant is per site, and is to be multiplied by both coverages. The adsorbate's atoms vibrate harmonically on a rigid slab, with imaginary modes and those under 50 cm⁻¹ raised to that, which understates the entropy of what is loosely bound.", "°C": [200, 300, 400], "forward": {"rev-vdW-DF2_zero_point_change_to_the_top_eV": -0.07, "rev-vdW-DF2_prefactor_over_the_top_at_300_°C_per_s": "5.1e+12", "log10_rate_constant_per_s": {"rev-vdW-DF2": [1.5, 3.5, 4.9], "r²SCAN+rVV10": [1.0, 3.1, 4.5], "optB88-vdW": [2.0, 3.9, 5.2], "RPBE": [1.0, 3.1, 4.5], "range": [1.0, 0.8, 0.7], "range_without_RPBE": [1.0, 0.8, 0.7]}}, "backward": {"rev-vdW-DF2_zero_point_change_to_the_top_eV": 0.01, "rev-vdW-DF2_prefactor_over_the_top_at_300_°C_per_s": "5.5e+12", "log10_rate_constant_per_s": {"rev-vdW-DF2": [7.1, 8.1, 8.8], "r²SCAN+rVV10": [6.7, 7.7, 8.5], "optB88-vdW": [6.5, 7.6, 8.4], "RPBE": [7.8, 8.7, 9.3], "range": [1.3, 1.1, 0.9], "range_without_RPBE": [0.6, 0.5, 0.4]}}}, "in_rev-vdW-DF2": {"apart": {"CH2C*": "C to 1 Si and 2 Ta; C to 1 Ta", "CH2*": "C to 1 Si and 2 Ta; H to 1 Ta", "C*": "C to 1 Si and 2 Ta"}, "along_the_path": {"before": {"eV_against_the_top_on_the_structures_mesh": -1.1, "parting_C1–C2_Å": 1.41, "bonded": "C to 1 Si and 2 Ta; C to 1 Ta"}, "top": {"eV_against_the_top_on_the_structures_mesh": 0.0, "parting_C1–C2_Å": 2.2, "bonded": "C to 1 Si and 2 Ta; C to 1 Si and 1 Ta"}, "after": {"eV_against_the_top_on_the_structures_mesh": -0.31, "parting_C1–C2_Å": 2.91, "bonded": "C to 1 Si and 2 Ta; C to 1 Si and 1 Ta"}}, "at_the_top": {"bonds_to_the_slab_Å": {"C1–Si(s)": [1.82], "C1–Ta(s)": [2.07, 2.12], "C2–Si(s)": [1.88], "C2–Ta(s)": [2.42]}, "own_bonds_Å": {"C2–H3": 1.1, "C2–H4": 1.1}, "bader_charge_e": -2.36, "bader_charges_e": {"C1": -1.56, "C2": -0.92, "H3": 0.07, "H4": 0.05}, "work_function_eV": {"clean": 4.94, "with_it": 4.77}, "d_band_centre_of_the_bonded_atoms_when_clean_eV": 0.59, "largest_move_of_a_slab_atom_Å": 0.41, "wavenumbers_cm-1": "189i 302 407 499 552 595 639 781 856 1316 2979 3054", "structure_Å": "C1 0.00 0.00 -0.06; C2 1.67 1.12 0.83; H3 0.77 1.59 1.26; H4 2.21 0.57 1.61; Ta(s) -1.25 0.90 -1.52; Ta(s) 1.73 -0.25 -1.17; Si(s) -0.89 -1.58 -0.16; Si(s) 2.57 2.30 -0.33"}}, "doubts": ["Some of these results are doubtful; see the notes after them."], "notes_on_the_results": {"doubts": ["CH2* moves an atom of the slab by 0.92 Å, so it doesn't simply lie on the face as that was cut.", "C* moves an atom of the slab by 0.83 Å, so it doesn't simply lie on the face as that was cut."]}, "run_times": ["a search for a fragment's poses with the learned potential PET-MAD (91 atoms): 266 s on 16 vCPUs (Intel Xeon).", "a search for a step's saddles with the learned potential PET-MAD (91 atoms): 436 s on 16 vCPUs (Intel Xeon).", "rev-vdW-DF2 search for a saddle and its ends in our DFT code, with the learned potential PET-MAD choosing the steps (91 atoms): 709 s on 16 vCPUs (AMD EPYC).", "rev-vdW-DF2 relaxation of a slab in our DFT code (87 atoms): 36 s on 16 vCPUs (AMD EPYC).", "rev-vdW-DF2 single point on a slab in our DFT code, with a search for lower electronic states, 3 runs (87 to 91 atoms): 24 to 685 s each on 16 vCPUs (AMD EPYC, Intel Xeon).", "r²SCAN+rVV10 single point on a slab in our DFT code, with a search for lower electronic states, 2 runs (87 to 91 atoms): 109 to 514 s each on 16 vCPUs (AMD EPYC, Intel Xeon).", "optB88-vdW single point on a slab in our DFT code, with a search for lower electronic states, 2 runs (87 to 91 atoms): 45 to 94 s each on 16 vCPUs (AMD EPYC, Intel Xeon).", "RPBE single point on a slab in our DFT code, with a search for lower electronic states, 2 runs (87 to 91 atoms): 39 to 102 s each on 16 vCPUs (AMD EPYC, Intel Xeon).", "searches for saddles and their ends with a learned potential, and not DFT (91 atoms): 16 s on one shared H100.", "rev-vdW-DF2 force constants of an adsorbate by finite differences in our DFT code (91 atoms): 481 s on 16 vCPUs (AMD EPYC)."]}